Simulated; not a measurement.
{"formula": "C12H16BrFN2Pd", "space_group": "P-1", "property": "orbital make-up of the electronic states", "method": {"name": "r²SCAN+rVV10, with Löwdin's projections of the states", "program": "our DFT code", "known_error": "In our tests on 61 crystals, our DFT code and VASP agreed within 0.05 eV on a centre and 1 point on a share nine times in ten, but another choice of orbitals often changes a share by 10 to 60% of itself, and typically moves a centre by 0.1 eV, or by 0.3 for an early metal's d and 0.7 for a metal's p."}, "notes": ["Our DFT code projects the states on free atoms' orbitals, made orthogonal by Löwdin's method, and our own script averages over energy, so counts and shares are approximate.", "A shell's centre is the mean energy of the middle 80% of its filled states, over all its element's atoms, and its marks are the means around their 10% and 90% points. Its count includes its share of the bonds, so a formally empty shell has one too.", "Energies are from the valence-band top, and states are counted down to −12 eV. A shell may have gaps between its marks, so its centre is a mean and needn't be a level. Weight in a distant band can pull a mark far out, and the centre too.", "The shares of the highest filled and the lowest empty state are means over any states that are degenerate with them. Those within 0.3 eV can differ, since a flatter band nearby can outweigh that state.", "The rest of the states lies in shells that aren't named, such as most elements' outer s, or in no orbital, as between the atoms. Most metals' empty p shells aren't projected on, so their neighbours' counts and shares take in part of that weight.", "These states are calculated without spin–orbit coupling, which would split Br 4p.", "The remaining notes are on the crystal's structure and ground state.", "In a crystal of molecules, the gap in r²SCAN+rVV10 was typically 35 to 45% narrower than by G₀W₀ in our tests."], "caution": "Some of these results are doubtful; see the notes after them.", "structure": {"cell": {"a": 5.184, "b": 9.992, "c": 13.522, "alpha": 81.05, "beta": 81.4, "gamma": 75.94}, "sites": [["N", "2i", 0.1506, 0.3491, 0.3414], ["N", "2i", 0.2749, 0.3346, 0.9558], ["H", "2i", 0.0729, 0.7295, 0.4772], ["H", "2i", 0.0477, 0.1193, 0.4611], ["H", "2i", 0.093, 0.0732, 0.2178], ["H", "2i", 0.1272, 0.3545, 0.0145], ["H", "2i", 0.1968, 0.9483, 0.906], ["H", "2i", 0.2085, 0.1449, 0.5616], ["H", "2i", 0.2567, 0.6325, 0.3024], ["H", "2i", 0.2155, 0.4528, 0.5], ["H", "2i", 0.2906, 0.1234, 0.0159], ["H", "2i", 0.3279, 0.7845, 0.6722], ["H", "2i", 0.3657, 0.8975, 0.558], ["H", "2i", 0.4402, 0.3579, 0.9753], ["H", "2i", 0.4671, 0.0947, 0.3387], ["H", "2i", 0.4665, 0.8482, 0.0868], ["H", "2i", 0.4756, 0.5752, 0.5796], ["H", "2i", 0.4867, 0.3192, 0.5382], ["Pd", "2i", 0.1211, 0.4631, 0.8331], ["C", "2i", 0.0195, 0.291, 0.8108], ["C", "2i", 0.0467, 0.4228, 0.2764], ["C", "2i", 0.0619, 0.9724, 0.2089], ["C", "2i", 0.1012, 0.0411, 0.8602], ["C", "2i", 0.1062, 0.1965, 0.4965], ["C", "2i", 0.151, 0.7218, 0.2564], ["C", "2i", 0.1429, 0.1704, 0.8707], ["C", "2i", 0.1855, 0.8526, 0.2648], ["C", "2i", 0.295, 0.27, 0.4227], ["C", "2i", 0.3234, 0.1857, 0.9429], ["C", "2i", 0.3866, 0.374, 0.4733], ["C", "2i", 0.467, 0.8358, 0.6207], ["Br", "2i", 0.2905, 0.6615, 0.8781], ["F", "2i", 0.3482, 0.8635, 0.3321]], "relaxed_in": "r²SCAN+rVV10", "starting_structure": "a measured one from the Crystallography Open Database"}, "values": {"filled_shells": {"N 2p": {"electrons_per_atom": 3.7, "centre_eV": -5.52, "lower_mark_eV": -10.1, "upper_mark_eV": -2.1}, "H 1s": {"electrons_per_atom": 0.6, "centre_eV": -5.42, "lower_mark_eV": -9.4, "upper_mark_eV": -3.2}, "Pd 4d": {"electrons_per_atom": 8.8, "centre_eV": -1.89, "lower_mark_eV": -5.4, "upper_mark_eV": -0.3}, "C 2p": {"electrons_per_atom": 2.9, "centre_eV": -4.91, "lower_mark_eV": -8.7, "upper_mark_eV": -1.4}, "Br 4p": {"electrons_per_atom": 5.6, "centre_eV": -1.18, "lower_mark_eV": -3.0, "upper_mark_eV": -0.3}, "F 2p": {"electrons_per_atom": 5.3, "centre_eV": -6.0, "lower_mark_eV": -9.2, "upper_mark_eV": -3.3}}, "shares_within_0.3_eV_of_the_valence_band_top_percent": {"C 2p": 40, "Pd 4d": 33, "Br 4p": 20, "H 1s": 2, "F 2p": 2, "N 2p": 1, "the rest": 3}, "shares_within_0.3_eV_of_the_conduction_band_bottom_percent": {"Pd 4d": 31, "C 2p": 26, "Br 4p": 7, "N 2p": 7, "H 1s": 4, "the rest": 26}, "shares_of_the_highest_filled_state_percent": {"C 2p": 45, "Pd 4d": 28, "Br 4p": 21, "F 2p": 2, "H 1s": 2, "N 2p": 1, "the rest": 1}, "shares_of_the_lowest_empty_state_percent": {"Pd 4d": 30, "C 2p": 23, "Br 4p": 7, "N 2p": 6, "H 1s": 5, "the rest": 28}}, "ground_state": {"method": "r²SCAN+rVV10", "program": "our DFT code", "energy_above_hull_meV_per_atom": 213, "magnetic_order": "none"}, "notes_on_the_results": {"notes": ["What a shell has below the lowest energy that is counted, as in the 2s bands of N, O and F, is left out, so its count can be short. That limit may run through a band here, so the marks and centres of N 2p may depend on it.", "The remaining notes are on the crystal's structure and ground state.", "Its volume ends 5% smaller than in the measured structure from which it began. The calculation leaves out thermal and zero-point expansion."]}, "run_times": {"this_property": ["Our DFT code, r²SCAN+rVV10 single point with density of states (66 atoms, 45 k-points, 330-point k-mesh for the density of states): 4.0 min on 16 vCPUs (Intel Xeon)."]}}